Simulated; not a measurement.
{"fragment": "CN", "formula": "CN", "face": "γ-TiAl(110)", "about": "Part of a network of reactions for the thermal atomic layer deposition of TiAl on itself. The slab was cut from the crystal at rev-vdW-DF2's lattice (a = 2.808, c = 4.064 Å), and is 8.4 Å thick, with its lowest 57% of atoms held and Al outermost. Its indices are those of the usual four-atom cell, whose a is √2 times that one. In rev-vdW-DF2 it had the lowest surface energy, by only 1 to 3%, of 8 endings of 5 low-index faces that aren't polar, each in its smallest cell, at chemical potentials midway between those of the film's equilibria with its two neighbouring solids. In rev-vdW-DF2's tests of this slab with Cl, CO and an adatom, a finer k-mesh than the energies' moved an energy of adsorption by up to 0.02 eV (1.3%), a wider cell (where the site was the same) by 0.02 eV (1.4%), and more held layers by 0.09 eV (6.0%), where the percentages are of those energies' mean size. The film is taken to be this form of the crystal, though it may grow in another, or be amorphous. The clean slab has no moment in rev-vdW-DF2, but r²SCAN+rVV10 has a magnetic state that is 5 meV an atom lower, which isn't used.", "method": "Plane-wave PAW DFT. rev-vdW-DF2 made the structures and vibrations, from starts that learned potentials proposed, and r²SCAN+rVV10, optB88-vdW and RPBE are single points on those structures. optB88-vdW is close kin to rev-vdW-DF2, so their agreement shows little, and RPBE has no dispersion, so it binds large fragments too weakly. A star marks what is adsorbed. Each fragment is alone in its cell on a clean face, where a film that grows is crowded and rough. Energies are electronic, with no zero-point energy unless they say so. The slab is Al48Ti36, with its lowest 48 atoms held, in a cell of 1.37 nm² by 22.5 Å, with a dipole correction. Its k-mesh is 2×2 shifted for structures and 3×3 for energies, which are extrapolated from a Gaussian smearing of 0.2 eV. Each energy had a search for lower electronic states. rev-vdW-DF2's also tested for a magnet, and the other methods have spin only where it found one. Free molecules and solids were relaxed in rev-vdW-DF2 too, in cells and meshes of their own, and each method has one cutoff for them and the slab. Atoms count as bonded within 1.22 times the sum of their covalent radii plus 0.1 Å, and hollows of different stacking aren't told apart. Wavenumbers are with the slab held still, so by the reduced mass the stretch of a bond to one of its atoms is too low, by up to about half where that atom is much the lighter.", "search": "The learned potential PET-MAD relaxed 40 starts, which were made by docking it at random sites. It then tried 16 changes to the lowest. Another learned potential relaxed 48 more starts. DFT relaxed 2 of the proposed structures.", "known_errors": ["Against 9 binding energies of H, O and small molecules on Ru, Rh and Ir, derived from measurements, the mean absolute error was 0.33 eV (29% of the mean size) in rev-vdW-DF2, 0.49 (43%) in r²SCAN+rVV10, 0.33 (29%) in optB88-vdW and 0.29 (25%) in RPBE. In rev-vdW-DF2, all of them were too strong. RPBE's error is mostly that of NH₃ and two alkanes, which it binds too weakly or not at all. In rev-vdW-DF2, 7 differences between them of over 0.2 eV (0.61 on average) were 25% off, and 100% had the right sign. So rev-vdW-DF2 missed our pass mark (0.2 eV and 25%, with differences under 50% off and 85% right in sign). Trends between faces are barely tested. No measured case had a halogen, a precursor or a large ligand, or was on Mo or a compound.", "A random 75 early fragments were searched again, about three times as hard and from another seed. In rev-vdW-DF2 that found a state over 0.1 eV lower (3% of a mean formation energy) in 6 of them, by at most 0.8 eV. The larger ones among them had had about 50 to 65 starts on PET-MAD, where later ones have 112."], "formation_energy_eV": {"reaction": "CH4(g) + NH3(g) → CN* + 3.5 H2(g)", "rev-vdW-DF2": 1.34, "r²SCAN+rVV10": 1.69, "optB88-vdW": 1.2, "RPBE": 2.17, "range": "0.97 eV, 61% of their mean size (0.49 eV without RPBE)", "signs": "agree"}, "in_rev-vdW-DF2": {"bonded": "C to 1 Al and 2 Ti; N to 1 Al and 2 Ti", "bonds_to_the_slab_Å": {"C1–Al(s)": [1.89], "C1–Ti(s)": [2.29, 2.3], "N2–Al(s)": [1.84], "N2–Ti(s)": [2.27, 2.27]}, "own_bonds_Å": {"C1–N2": 1.26}, "bader_charge_e": -2.08, "bader_charges_e": {"C1": -0.35, "N2": -1.73}, "work_function_eV": {"clean": 4.29, "with_it": 4.21}, "d_band_centre_of_the_bonded_atoms_when_clean_eV": 1.13, "largest_move_of_a_slab_atom_Å": 0.56, "wavenumbers_cm-1": "202 224 284 359 565 1600", "poses_and_their_eV_above_it_on_the_structures_mesh": [["C to 1 Al and 2 Ti; N to 1 Al and 2 Ti", 0.0], ["C to 2 Al and 2 Ti; N to 2 Al and 1 Ti", 0.05]], "structure_Å": "C1 0.00 0.00 0.45; N2 1.26 0.03 0.48; Ti(s) 0.74 -1.33 -1.27; Ti(s) 0.71 1.37 -1.26; Al(s) -1.88 0.03 0.24; Al(s) 3.07 0.02 0.19"}, "run_times": ["a search for a fragment's poses with the learned potential PET-MAD (86 atoms): 273 s on 16 vCPUs (Intel Xeon).", "relaxations with a learned potential, and not DFT (86 atoms): 7 s on one shared H100.", "rev-vdW-DF2 relaxation of a slab, 3 runs (84 to 86 atoms): 24 to 132 s each on 16 vCPUs (AMD EPYC, Intel Xeon).", "rev-vdW-DF2 single point on a slab, with a search for lower electronic states, 4 runs (84 to 86 atoms): 16 to 328 s each on 16 vCPUs (AMD EPYC).", "r²SCAN+rVV10 single point on a slab, with a search for lower electronic states, 2 runs (84 to 86 atoms): 80 to 125 s each on 16 vCPUs (AMD EPYC).", "optB88-vdW single point on a slab, with a search for lower electronic states, 2 runs (84 to 86 atoms): 35 to 40 s each on 16 vCPUs (AMD EPYC).", "RPBE single point on a slab, with a search for lower electronic states, 2 runs (84 to 86 atoms): 23 to 60 s each on 16 vCPUs (AMD EPYC).", "rev-vdW-DF2 force constants of an adsorbate by finite differences in the DFT code (86 atoms): 153 s on 16 vCPUs (AMD EPYC)."]}